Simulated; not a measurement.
{"formula": "Ni2Pd6Zn", "space_group": "Fmmm", "property": "orbital make-up of the electronic states", "method": {"name": "r²SCAN, with Löwdin's projections of the states", "program": "our DFT code", "known_error": "In our tests on 61 crystals, our DFT code and VASP agreed within 0.05 eV on a centre and 1 point on a share nine times in ten, but another choice of orbitals often changes a share by 10 to 60% of itself, and typically moves a centre by 0.1 eV, or by 0.3 for an early metal's d and 0.7 for a metal's p."}, "notes": ["Our DFT code projects the states on free atoms' orbitals, made orthogonal by Löwdin's method, and our own script averages over energy, so counts and shares are approximate.", "A shell's centre is the mean energy of the middle 80% of its filled states, over all its element's atoms, and its marks are the means around their 10% and 90% points. Its count includes its share of the bonds, so a formally empty shell has one too.", "In our tests against measurement (in arXiv:1505.05245 and arXiv:2007.11150), r²SCAN put the d states of Zn and Cd 1.6 to 3.2 eV too high.", "Energies are from the Fermi level, and states are counted down to −12 eV, or −17 for Zn 3d. A shell may have gaps between its marks, so its centre is a mean and needn't be a level. Weight in a distant band can pull a mark far out, and the centre too.", "Densities of states are of both spins, and are converged to about 5%, except beside narrow peaks and in dips. Those at the Fermi level are averaged over about 0.1 eV, so beside a steep edge they take in its tail.", "The rest of the states lies in shells that aren't named, such as most elements' outer s, or in no orbital, as between the atoms. Most metals' empty p shells aren't projected on, so their neighbours' counts and shares take in part of that weight.", "The remaining notes are on the crystal's structure and ground state.", "r²SCAN can give a metal moments that are too large, or that the real one lacks, and can choose the wrong order."], "values": {"filled_shells": {"Ni 3d": {"electrons_per_atom": 8.7, "centre_eV": -1.99, "lower_mark_eV": -4.1, "upper_mark_eV": -0.5}, "Pd 4d": {"electrons_per_atom": 9.4, "centre_eV": -2.77, "lower_mark_eV": -4.8, "upper_mark_eV": -0.8}, "Zn 3d": {"electrons_per_atom": 10.0, "centre_eV": -7.08, "lower_mark_eV": -7.2, "upper_mark_eV": -6.2}}, "states_at_the_fermi_level_per_eV_per_atom": 0.79, "mean_states_per_eV_per_atom_in_ranges_from_the_fermi_level": {"−1.5 to 0 eV": 1.65, "−0.3 to 0 eV": 0.85, "0 to 0.3 eV": 0.76, "0 to 1.5 eV": 0.45}, "shares_at_the_fermi_level_percent": {"Pd 4d": 43, "Ni 3d": 43, "the rest": 14}, "states_at_the_fermi_level_per_eV_per_atom_of_its_element": {"Ni 3d": 1.52, "Pd 4d": 0.51, "Zn 3d": 0.014}}, "structure": {"cell": {"a": 3.914, "b": 10.796, "c": 11.789}, "sites": [["Ni", "8i", 0, 0, 0.3314], ["Pd", "8h", 0, 0.3433, 0], ["Pd", "16m", 0, 0.1568, 0.1672], ["Zn", "4a", 0, 0, 0]], "relaxed_in": "r²SCAN", "starting_structure": "a calculated one from the Alexandria database"}, "ground_state": {"method": "r²SCAN", "program": "our DFT code", "energy_above_hull_meV_per_atom": 21, "magnetic_order": "ferromagnetic"}, "notes_on_the_results": {"notes": ["Within 1.5 eV of the Fermi level the density of states, per eV and atom and averaged over about 0.1 eV, is highest (2.51) at −1.10 eV. Within 1.5 eV of the Fermi level it is lowest (0.24) at +1.45 eV."]}, "run_times": {"this_property": ["Our DFT code, r²SCAN single point with density of states (9 atoms, 10×10×10 k-mesh, 19×19×19 k-mesh for the density of states, spin-polarised): 2.3 min on 16 vCPUs (AMD EPYC)."]}}